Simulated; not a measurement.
{"formula": "NaAgSnSe3", "space_group": "P2_1/m", "property": "orbital make-up of the electronic states", "method": {"name": "r²SCAN+rVV10, with Löwdin's projections of the states", "program": "our DFT code", "known_error": "In our tests on 61 crystals, our DFT code and VASP agreed within 0.05 eV on a centre and 1 point on a share nine times in ten, but another choice of orbitals often changes a share by 10 to 60% of itself, and typically moves a centre by 0.1 eV, or by 0.3 for an early metal's d and 0.7 for a metal's p."}, "notes": ["Our DFT code projects the states on free atoms' orbitals, made orthogonal by Löwdin's method, and our own script averages over energy, so counts and shares are approximate.", "A shell's centre is the mean energy of the middle 80% of its filled states, over all its element's atoms, and its marks are the means around their 10% and 90% points. Its count includes its share of the bonds, so a formally empty shell has one too.", "Energies are from the valence-band top, and states are counted down to −12 eV, or −17 for Sn 5s, Sn 5p and Se 4p. A shell may have gaps between its marks, so its centre is a mean and needn't be a level. Weight in a distant band can pull a mark far out, and the centre too.", "The shares of the highest filled and the lowest empty state are means over any states that are degenerate with them. Those within 0.3 eV can differ, since a flatter band nearby can outweigh that state.", "The rest of the states lies in shells that aren't named, such as most elements' outer s, or in no orbital, as between the atoms. Most metals' empty p shells aren't projected on, so their neighbours' counts and shares take in part of that weight.", "These states are calculated without spin–orbit coupling, which would split Se 4p and Sn 5p.", "The remaining notes are on the crystal's structure and ground state.", "r²SCAN+rVV10 puts Cu's and Ag's filled d levels too high, so such a compound's gap is typically 0.6 to 1.1 eV too narrow, and can close."], "structure": {"cell": {"a": 7.393, "b": 4.01, "c": 10.375, "beta": 103.79}, "sites": [["Na", "2e", 0.1362, 0.25, 0.1595], ["Ag", "2e", 0.8723, 0.25, 0.4535], ["Sn", "2e", 0.3848, 0.25, 0.8236], ["Se", "2e", 0.0267, 0.25, 0.7085], ["Se", "2e", 0.5202, 0.25, 0.3226], ["Se", "2e", 0.7117, 0.25, 0.0045]], "relaxed_in": "r²SCAN+rVV10", "starting_structure": "a calculated one from the Alexandria database"}, "values": {"filled_shells": {"Ag 4d": {"electrons_per_atom": 9.8, "centre_eV": -3.67, "lower_mark_eV": -4.7, "upper_mark_eV": -1.9}, "Sn 5s": {"electrons_per_atom": 1.3, "centre_eV": -7.98, "lower_mark_eV": -13.6, "upper_mark_eV": -5.4}, "Sn 5p": {"electrons_per_atom": 2.0, "centre_eV": null, "lower_mark_eV": null, "upper_mark_eV": -2.4}, "Se 4p": {"electrons_per_atom": 4.7, "centre_eV": -2.58, "lower_mark_eV": -5.3, "upper_mark_eV": -0.8}}, "shares_within_0.3_eV_of_the_valence_band_top_percent": {"Se 4p": 84, "Ag 4d": 14, "the rest": 2}, "shares_within_0.3_eV_of_the_conduction_band_bottom_percent": {"Se 4p": 47, "Sn 5s": 26, "Ag 4d": 2, "Sn 5p": 1, "the rest": 25}, "shares_of_the_highest_filled_state_percent": {"Se 4p": 86, "Ag 4d": 13, "the rest": 1}, "shares_of_the_lowest_empty_state_percent": {"Se 4p": 38, "Sn 5s": 26, "Ag 4d": 2, "the rest": 34}}, "ground_state": {"method": "r²SCAN+rVV10", "program": "our DFT code", "energy_above_hull_meV_per_atom": 41, "magnetic_order": "none"}, "notes_on_the_results": {"notes": ["Part of Sn 5p lies far down, among the s bands, which pull its lower mark down to −13.2 eV, and can pull its centre too, which comes out at −5.67 eV, so neither is given as a value."]}, "run_times": {"this_property": ["Our DFT code, r²SCAN+rVV10 single point with density of states (12 atoms, 84 k-points, 672-point k-mesh for the density of states): 56 s on 16 vCPUs (Intel Xeon)."]}}